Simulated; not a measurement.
{"formula": "MgFe4(PO4)4", "space_group": "P-1", "property": "magnetic ground state among collinear orders", "method": {"name": "r²SCAN+U (U = 2.5 eV on Fe)", "program": "dft", "known_error": "On oxides and halides with a U in our tests, it told rightly whether a magnet has a net moment or is an antiferromagnet in 158 of 184, missed measured ordered moments by 0.3 μB on average, and gave an order to 10 of 11 that really have none. Its competing phases and elements may have used any of our builds. Put on one zero, their energies agreed within 0.13 meV per atom in nine of ten, but about one magnetic run in fifty ended in another state."}, "notes": ["The moments are spins alone, and a site's is that within a sphere whose radius is about 0.4 of its atom's shortest bond.", "A label such as Fe1 counts that element's sites, in the structure's order.", "In our tests on oxides, the gap in r²SCAN with a U missed measured ones by 0.5 eV on average, and was about as often too wide as too narrow."], "caution": "Some of these results are doubtful; see the notes after them.", "structure": {"cell": {"a": 4.813, "b": 5.899, "c": 10.027, "alpha": 89.83, "beta": 92.9, "gamma": 90.48}, "sites": [["Mg", "1a", 0, 0, 0], ["Fe", "2i", 0.0336, 0.2556, 0.2912], ["Fe", "2i", 0.4772, 0.2542, 0.7634], ["P", "2i", 0.0885, 0.7538, 0.4086], ["P", "2i", 0.4084, 0.7525, 0.9023], ["O", "2i", 0.1869, 0.7522, 0.5561], ["O", "2i", 0.2159, 0.5459, 0.3348], ["O", "2i", 0.219, 0.9603, 0.3342], ["O", "2i", 0.2236, 0.2479, 0.605], ["O", "2i", 0.2419, 0.9593, 0.8381], ["O", "2i", 0.2765, 0.2283, 0.1098], ["O", "2i", 0.2718, 0.5558, 0.8231], ["O", "2i", 0.3201, 0.7577, 0.0475]], "relaxed_in": "r²SCAN+U (U = 2.5 eV on Fe)", "starting_structure": "a calculated one from the Materials Project"}, "values": {"magnetic_order": "antiferromagnetic", "kind_of_order_is_decided_in_this_method": true, "net_moment_μB_per_formula_unit": 0.0, "site_moments_μB": {"Fe1": [3.93, -3.93], "Fe2": [3.36, -3.36], "O1": [0.11, -0.11], "O2": [0.07, -0.07], "O3": [0.06, -0.06], "O4": [0.04, -0.04], "O5": [0.04, -0.04], "O6": [0.04, -0.04], "O7": [0.05, -0.05]}, "list_of_orders": [{"order": "the ground state's order (spins opposed in all of the Fe1–Fe2 pairs at 3.78 Å, all at 3.83 Å, all at 3.90 Å, none at 5.10 Å and all of the Fe2–Fe2 pairs at 5.56 Å)", "energy_meV_per_magnetic_atom": -26}, {"order": "spins opposed in all of the Fe1–Fe2 pairs at 3.78 Å, all at 3.83 Å, all at 3.90 Å, none at 5.10 Å and none of the Fe2–Fe2 pairs at 5.56 Å", "energy_meV_per_magnetic_atom": -26}, {"order": "spins opposed in all of the Fe1–Fe2 pairs at 3.78 Å, all at 3.83 Å, all at 3.90 Å, all at 5.10 Å and all of the Fe2–Fe2 pairs at 5.56 Å", "energy_meV_per_magnetic_atom": -23}, {"order": "parallel spins", "energy_meV_per_magnetic_atom": 0}]}, "ground_state": {"method": "r²SCAN+U", "program": "dft", "energy_above_hull_meV_per_atom": 45}, "notes_on_the_results": {"notes": ["By their coarse meshes of k-points, the list's energies can be several meV off.", "Spins are opposed in all of the Fe1–Fe2 pairs at 3.77 Å and in all at 3.83 Å. The spins form alternating (010) layers, 3.0 Å apart.", "This is the lowest state found from 35 collinear starts. The list's distances and energies, per Fe, are from rougher runs with fewer k-points, on the structure relaxed from parallel spins. With the two compared states relaxed and with the full k-points, this state lies 27 meV per Fe below parallel spins. The list leaves out further states, from −22 up.", "The electrons with a U may settle in several states, and this is the lowest that a search found in this cell."]}}